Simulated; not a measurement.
{"formula": "YNi2B2C", "space_group": "I4/mmm", "property": "thermal expansion", "method": {"name": "the quasi-harmonic approximation to first order (Grüneisen's relation), by finite displacements in r²SCAN", "program": "The DFT code for the forces and stresses, with our own scripts for the phonons and their sums", "known_error": "In our test of r²SCAN on 24 metals, mostly elements, the mean coefficient near 300 K was typically 10% from the measured one, and nine in ten were within 27%, while along an axis r²SCAN and PBEsol differed by up to 7 × 10⁻⁶/K in seven metals, and by 17 in a layered one."}, "notes": ["The phonons are frozen waves at 5 special wavevectors, in supercells of up to 24 atoms, with the crystal pulled and pushed by up to 0.8%.", "The modes and the stiffness are kept as at 0 K, so above 300 K a real crystal's coefficient usually rises further than these do.", "The full quasi-harmonic approximation, which lets the crystal soften as it swells and here, as a simplification, takes each frequency as a straight line in the strain, is no surer than the first order.", "In our test, a finer set of wavevectors typically moved the Grüneisen parameter of a group of modes by under 0.1, but by up to 0.4, and its mean frequency by up to 6%.", "The listed modes are at the volume of 0 K, and their Grüneisen parameters are for pressure from all sides. A single mode's is less sure than a group's, above all at a low frequency.", "In a metal the axes are much less sure than their mean.", "Left out are defects, melting and other changes of phase, and any anharmonicity beyond the modes' shift with strain.", "A mean coefficient is over the directions, and at one temperature unless a range is named. The bulk moduli are Reuss's bound. Those at 0 and 300 K are the static lattice's at those temperatures' volumes, so they have only the softening that comes from swelling. The modes are grouped by frequency, and their Grüneisen parameters are weighted by heat capacity. Those, the thermal pressures and any compliances are at the volume of 0 K with zero-point motion, and the mean coefficient is the thermal pressure over three times the modulus there.", "Wavevectors q are in the reciprocal axes of the conventional cell."], "caution": "Some of these results are doubtful; see the notes after them.", "structure": {"cell": {"a": 3.519, "c": 10.404}, "sites": [["Y", "2a", 0, 0, 0], ["Ni", "4d", 0, 0.5, 0.25], ["B", "4e", 0, 0, 0.3565], ["C", "2b", 0, 0, 0.5]], "relaxed_in": "r²SCAN", "starting_structure": "a calculated one from the Materials Project"}, "values": {"mean_linear_expansion_at_300_K_1e-6_per_K": 7.8, "expansion_by_axis_at_300_K_1e-6_per_K": {"a": 11.7, "b": 11.7, "c": -0.1}, "thermal_pressure_by_axis_at_300_K_MPa_per_K": {"a": 5.1, "b": 5.1, "c": 3.1}, "compliances_at_0_K_per_TPa": {"S11 + S12": 3.2, "S13": -1.52, "S33": 4.99}, "mean_linear_expansion_by_temperature_1e-6_per_K": {"100 K": null, "200 K": 6.3, "300 K": 7.8, "400 K": 8.5, "500 K": 9.0, "700 K": 9.5, "1000 K": 9.9, "1300 K": 10.1}, "mean_linear_expansion_from_300_to_1000_K_1e-6_per_K": 9.2, "fully_quasi_harmonic_expansion_at_300_K_1e-6_per_K": 8.1, "electrons_part_of_expansion_1e-6_per_K": 0.1, "mean_gruneisen_parameter_at_300_K": 1.49, "mean_frequency_by_third_of_the_modes_cm-1": {"lowest": 154, "middle": 321, "highest": 664}, "gruneisen_parameter_by_third_of_the_modes": {"lowest": 1.4, "middle": 1.7, "highest": 1.3}, "part_of_mean_expansion_by_third_of_the_modes_1e-6_per_K": {"lowest": 3.0, "middle": 3.2, "highest": 1.5}, "thermal_pressure_at_300_K_MPa_per_K": 4.4, "zero_point_swelling_percent_of_volume": 0.75, "volume_at_300_K_Å3_per_atom": 10.86, "density_at_300_K_g_per_cm3": 6.11, "static_bulk_modulus_GPa": 194, "bulk_modulus_at_0_K_GPa": 188, "bulk_modulus_at_300_K_GPa": 186, "heat_capacity_at_constant_pressure_at_300_K_J_per_K_mol_atoms": 19.4, "specific_heat_at_300_K_J_per_g_K": 0.486, "electrons_part_of_heat_capacity_J_per_K_mol_atoms": 0.3, "calculated_wavevectors": [{"at": "q = (0, 0, 1)", "percent_of_zone": 12.5, "modes_as_cm-1_and_gruneisen_parameter": [[82, 0.5], [82, 0.5], [109, 1.1], [109, 1.1], [112, 2.7], [210, 1.44], [213, 1.33], [274, 1.49], [274, 1.49], [303, 0.93], [417, 1.94], [417, 1.94], [427, 2.36], [427, 2.36], [500, 0.95], [500, 0.95], [827, 0.95], [1275, 0.97]]}, {"at": "q = (1/4, 0, 3/4)", "percent_of_zone": 25.0, "modes_as_cm-1_and_gruneisen_parameter": [[97, 0.1], [128, 1.4], [128, 1.9], [147, 1.4], [164, 1.4], [197, 1.66], [212, 1.3], [257, 1.49], [269, 1.64], [334, 1.65], [420, 2.14], [432, 2.1], [445, 1.9], [452, 1.94], [499, 0.86], [510, 0.71], [823, 1.0], [1261, 0.96]]}, {"at": "q = (1/2, 0, 1/2)", "percent_of_zone": 25.0, "modes_as_cm-1_and_gruneisen_parameter": [[116, 2.0], [124, 0.5], [156, 2.1], [203, 1.01], [206, 1.46], [214, 1.34], [217, 1.59], [227, 1.76], [240, 1.99], [362, 1.83], [419, 2.22], [441, 2.03], [445, 1.93], [454, 1.83], [491, 0.76], [517, 0.67], [813, 1.08], [1259, 0.95]]}, {"at": "q = (1/2, 1/4, 1/4)", "percent_of_zone": 25.0, "modes_as_cm-1_and_gruneisen_parameter": [[111, 2.1], [161, 0.8], [170, 1.42], [178, 1.63], [184, 1.95], [196, 1.34], [200, 1.15], [234, 1.15], [271, 1.89], [386, 1.82], [426, 2.22], [430, 2.08], [453, 1.84], [463, 1.83], [482, 0.8], [505, 0.63], [817, 1.07], [1258, 0.95]]}, {"at": "q = (1/2, 1/2, 0)", "percent_of_zone": 12.5, "modes_as_cm-1_and_gruneisen_parameter": [[99, 2.2], [166, 2.2], [169, 2.2], [170, 0.78], [177, 0.66], [202, 0.97], [203, 0.37], [220, 1.21], [290, 1.98], [402, 1.77], [425, 2.07], [426, 2.25], [450, 1.61], [479, 1.85], [489, 1.02], [499, 0.57], [815, 1.06], [1252, 0.95]]}]}, "measured": ["The measured bulk modulus is 201.6 GPa, at 77 K, from the elastic constants, on a single crystal (Masalitin et al., arXiv:cond-mat/0301183, 2003).", "Another published value of the bulk modulus is 180 ± 10 GPa, at room temperature, from the elastic constants, on a single crystal (Rourke et al., arXiv:cond-mat/0210174, 2002).", "Measured: bulk modulus 180 GPa (body-centred tetragonal borocarbide, single crystal, resonant ultrasound spectroscopy).", "Measured: bulk modulus 201.6 GPa (single crystal, 77 K, from ultrasonic single-crystal elastic constants)."], "ground_state": {"method": "r²SCAN", "program": "dft", "energy_above_hull_meV_per_atom": 0, "magnetic_order": "none"}, "notes_on_the_results": {"notes": ["The wavevectors were chosen by the learned potentials PET-OMAD and PET-MAD, which give 3.8 and 7.9 × 10⁻⁶/K for the mean coefficient at 300 K, on structures that the potentials relaxed and DFT didn't. In our tests such a set typically missed a denser one's mean coefficient by 1%, and one time in ten by 4%, and an axis by three times as much.", "At 100 K these wavevectors give a mean coefficient of 3.2 × 10⁻⁶/K, which may be far off and isn't counted as a result, since they stand poorly for the lowest modes.", "No mode at these wavevectors has a negative Grüneisen parameter.", "In DFT the crystal has no imaginary mode at the wavevectors that were calculated for these numbers, near the volume that zero-point motion gives it. The electrons are smeared by 0.25 eV, which can hide an instability that comes from states near the Fermi level. The crystal is stable throughout the zone in the learned potentials PET-OMAD, PET-MAD and PET-OMat, on structures that the potentials relaxed and DFT didn't.", "A separate calculation of its harmonic spectrum, by frozen waves, found no imaginary mode at its own wavevectors."]}, "run_times": {"this_property": ["The learned potential PET-OMAD, relaxation, and quasi-harmonic phonons in supercells (6-atom unit cell): 55 s on 4 vCPUs (AMD EPYC).", "The learned potential PET-MAD, relaxation, and quasi-harmonic phonons in supercells (6-atom unit cell): 76 s on 4 vCPUs (AMD EPYC).", "The learned potential PET-OMat, relaxation, and quasi-harmonic phonons in supercells (6-atom unit cell): 55 s on 4 vCPUs (AMD EPYC).", "r²SCAN single point, 24 runs: from 10 s (6 atoms, 1,600 k-points) to 33 s (12 atoms, 196 k-points) on 4 vCPUs (Intel Xeon), summing to 7.5 min.", "r²SCAN single point, 100 runs: from 6 s (12 atoms, 240 k-points) to 37 s (24 atoms, 120 k-points) on 16 vCPUs, summing to 34 min.", "Together these used 9.6 vCPU-hours."]}}